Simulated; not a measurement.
{"formula": "YNiGa3Ge", "space_group": "I4mm", "property": "plasma frequency and Fermi velocity", "method": {"name": "r²SCAN", "program": "The DFT code and BoltzTraP2 26.3.1", "known_error": "In our tests on 28 metals, its plasma frequencies missed the measured ones by 13% in the median and were mostly too high, most of all in the magnets Fe and FeSn, at 1.7 and 2.6 times the measured."}, "notes": ["BoltzTraP2 interpolated the bands from 641 irreducible k-points. The sums over the Fermi surface are at 300 K, without spin–orbit coupling. The plasma frequency is Drude's, unscreened. All electrons are taken to have one mean free path λ, which isn't calculated. Correlations that make electrons heavier are left out."], "values": {"plasma_frequency_eV": 4.46, "rms_fermi_velocity_1e5_m_per_s": 6.15, "resistivity_times_mean_free_path_1e-16_ohm_m2": 16.2, "lowest_plasma_frequency_eV": 2.87, "highest_plasma_frequency_eV": 5.07, "resistivity_times_mean_free_path_along_best_axis_1e-16_ohm_m2": 12.8, "resistivity_times_mean_free_path_along_worst_axis_1e-16_ohm_m2": 34.0}, "structure": {"cell": {"a": 4.171, "c": 23.908}, "sites": [["Y", "2a", 0, 0, 0], ["Y", "2a", 0, 0, 0.2978], ["Ni", "2a", 0, 0, 0.1437], ["Ni", "2a", 0, 0, 0.8612], ["Ga", "4b", 0, 0.5, 0.0898], ["Ga", "4b", 0, 0.5, 0.1977], ["Ga", "4b", 0, 0.5, 0.4034], ["Ge", "2a", 0, 0, 0.4947], ["Ge", "2a", 0, 0, 0.7672]], "relaxed_in": "r²SCAN", "starting_structure": "a calculated one from the Materials Project"}, "ground_state": {"method": "r²SCAN", "program": "dft", "energy_above_hull_meV_per_atom": 24, "magnetic_order": "none"}, "notes_on_the_results": {"notes": ["The plasma frequency is 5.07 eV in the ab plane and 2.87 along c, with a root mean square of 4.46. On their own k-mesh, these sums have 0.35 states per eV and atom at the Fermi level.", "The resistivity times λ is 12.8 × 10⁻¹⁶ Ω m² in the ab plane and 34.0 along c, with a harmonic mean of 16.2."]}, "run_times": {"this_property": ["r²SCAN single point with band energies (12 atoms, 256 k-points, bands at 51 k-points): 31 s on 4 vCPUs (AMD EPYC).", "r²SCAN single point with band energies, 6 runs (12 atoms, 256 k-points): from 14 s (bands at 106 k-points) to 50 s (bands at 641 k-points) on 16 vCPUs (AMD EPYC), summing to 3.2 min.", "BoltzTraP2, band interpolation and Boltzmann transport, 4 runs (12 atoms, 5 bands): from 4 s (51 irreducible k-points) to 7 s (641 irreducible k-points) on 4 vCPUs (AMD EPYC), summing to 23 s.", "Together these used 55 vCPU-minutes."]}}